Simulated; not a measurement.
{"series": "Guests making the same hops into vacancies of amorphous Cu₅₀Zr₅₀, in which only the guest changes", "guest": "Al", "host": "amorphous Cu₅₀Zr₅₀", "what": "One Al atom on a site of Cu or Zr, hopping into a vacancy of that site's element beside it. A real glass needn't diffuse by vacancies, which can close up, above all when it's warm.", "method": "Plane-wave PAW DFT in our DFT code, in neutral cells at the host's own lattice, with a Gaussian smearing of 0.1 eV and no vibrational terms. r²SCAN relaxed the atoms to about 0.025 eV/Å, and ran climbing-image elastic bands to 0.06, at the one k-point (¼, ¼, ¼) and without the program's default test that a top has only one unstable direction. Its energies are single points with a search for lower electronic states, on a shifted 2×2×2 mesh, with a smooth cutoff centred on 510 eV, and are extrapolated to no smearing. PBEsol and RPBE have the same structures, scaled to the host's volume in that functional, with no relaxation or search of their own, so a very low barrier can come out negative. They start from r²SCAN's state, or for a foreign guest from V to Ni afresh, with a moment on it.", "search": "The learned potential PET-MAD-S 1.6 tried 96 random vacancies, each with up to three of its nearest like atoms. 54 stayed open at both ends of a hop with a barrier, and each took its easiest such hop. r²SCAN ran 12 of them for the host's own atom, and these are among those that it confirmed. So they aren't a fair sample of all its sites, and probably favour that atom over a guest. A guest starts from that atom's band. The potential also relaxed three bowed paths for it, and r²SCAN ran the lowest that went another way, if that was about as low. Other neighbours' hops, and the vacancy's way back round the guest, weren't tried.", "definitions": "The substitution energy is that of exchanging a host atom for the guest, with both elements as reservoirs. It and the binding count from any lower state to which the host relaxed once its atom was put back (host_settled_by_eV). A vacancy's formation energy is against its own element too. The binding is positive where the guest makes the vacancy cheaper to form. The barrier is the path's top over its start. The activation over the host's own atom is the guest's barrier, less that atom's on the same hop and less the binding. An element's reference is its crystal, relaxed in each functional: face-centred cubic Al; face-centred cubic Cu; hexagonal close-packed Zr. A rate is (kT/h) exp(−barrier/kT), with that prefactor assumed, for a guest that is already at the start. It ignores the hop back, and so is no rate of diffusion. Neighbours lie within 0.45 Å of the sum of the two covalent radii. Charges and volumes are Bader's, and are null where the program warned of unstable basins at or beside the guest, and for Be, whose charges proved erratic. Moments are Hirshfeld's, and in a host that is otherwise no magnet a small one on the cell alone may be an artefact. atoms_near lists those within 3.6 Å of the guest, by their x, y and z from it in Å. band is at the one k-point, and gives each image's distance of the guest from its start in Å, and its energy in eV. Of the other bands, an unfinished one was usually stopped as too high, so its top is no saddle, and one to no well ends under 0.05 eV below its top. band's_warnings are the program's own codes. estimated_change_at_a_relaxed_volume_eV comes from the pressures and the bulk modulus, and isn't included in any value.", "lab_check": "This missed its check. In 14 cases in glasses of metals alone, changes between guests in the main method's mean activation over the host's own atom were set against those in measured activation energies of diffusion (Hahn et al., 1987; Dörner and Mehrer, 1991; Sharma et al., 1994; Faupel et al., 2003). They were off by a mean of 0.28 eV, or 99% of their measured size, and 3 of the 6 over 0.3 eV had the right sign. No barrier, binding, substitution energy or vacancy's energy was checked by itself.", "known_errors": "Sites differ, and one guest's barriers in one host scatter by a median 60% of their mean. A missed path leaves a barrier too high. Twice as many bowed paths from another seed moved 48 barriers by a mean of 0.000 eV (0.0% of their mean size). Going from the one k-point to the mesh moved 1309 barriers of voids and vacancies by a mean of 0.05 eV (5% of their mean size), and a 3×3×3 mesh then moved 16 voids' barriers by a mean of 0.02 eV (1% of their mean size). VASP's r²SCAN, on the same structures, differed from 23 barriers by a mean of 0.005 eV (0.5% of their mean size). The test of a top's order left 13 voids' barriers unchanged, 12 of them in metallic glasses. Three more, in trial cells of nitrides, gave no comparison, as the repeat found a lower start. No larger cell was tried.", "the_host": {"cells": "3 periodic cells with no surface, chosen from four or five for a low energy and no strong Bragg peak, though so small a cell can be partly ordered or demixed. Learned potentials quenched them from the melt (NEP89, under 1 GPa, at about 1 and 6 K/ps). The learned PET-MAD-S 1.6 annealed each briefly and kept whichever of 530 or more local disturbances, swaps of unlike atoms among them, lowered it, and r²SCAN relaxed it to about zero stress. Such a glass can still settle further, and a deposited film can be more porous, less pure or crystalline.", "atoms_in_a_cell": {"Cu": 50, "Zr": 50}, "in_r²SCAN_without_spin": {"density_g_cm3": 7.39, "one_cell's_rough_bulk_modulus_GPa": 120, "states_at_the_Fermi_level_per_eV_and_atom": 0.82}}, "over_the_hops": {"on_Cu_sites": {"substitution_energy_eV": {"count": 3, "mean": {"r²SCAN": -0.46, "PBEsol": -0.36, "RPBE": -0.44}, "r²SCAN's_range": [-0.65, -0.3], "r²SCAN's_standard_error": 0.1, "methods'_agreement_beyond_0.05_eV": {"on_each_member's_sign": {"agree": 3, "disagree": 0}, "on_each_pair's_order": {"agree": 3, "disagree": 0}}}, "binding_to_the_vacancy_eV": {"count": 1, "mean": {"r²SCAN": 0.03, "PBEsol": 0.05, "RPBE": 0.01}, "methods'_agreement_beyond_0.05_eV": {"on_each_member's_sign": {"agree": 0, "disagree": 0, "too_close_to_tell": 1}}}, "barrier_eV": {"count": 1, "mean": {"r²SCAN": 0.2, "PBEsol": 0.19, "RPBE": 0.19}, "methods'_agreement_beyond_0.05_eV": {"on_each_member's_sign": {"agree": 1, "disagree": 0}}}, "activation_over_the_host's_own_atom_eV": {"count": 1, "mean": {"r²SCAN": -0.4, "PBEsol": -0.45, "RPBE": -0.31}, "methods'_agreement_beyond_0.05_eV": {"on_each_member's_sign": {"agree": 1, "disagree": 0}}}}, "on_Zr_sites": {"substitution_energy_eV": {"count": 1, "mean": {"r²SCAN": -0.51, "PBEsol": -0.48, "RPBE": -0.42}, "methods'_agreement_beyond_0.05_eV": {"on_each_member's_sign": {"agree": 1, "disagree": 0}}}, "binding_to_the_vacancy_eV": null, "barrier_eV": null, "activation_over_the_host's_own_atom_eV": null}}, "hops": [{"hop": 1, "cell": 1, "between_sites_of": "Cu", "doubts": ["Some of these results are doubtful; see the notes after them."], "barrier_eV": {"r²SCAN": 0.2, "PBEsol": 0.19, "RPBE": 0.19}, "end_over_start_eV": {"r²SCAN": 0.17, "PBEsol": 0.27, "RPBE": 0.3}, "substitution_energy_eV": {"r²SCAN": -0.3, "PBEsol": -0.24, "RPBE": -0.31}, "binding_to_the_vacancy_eV": {"r²SCAN": 0.03, "PBEsol": 0.05, "RPBE": 0.01}, "activation_over_the_host's_own_atom_eV": {"r²SCAN": -0.4, "PBEsol": -0.45, "RPBE": -0.31}, "barrier_of_the_host's_own_atom_eV": {"r²SCAN": 0.57, "PBEsol": 0.59, "RPBE": 0.5}, "vacancy's_formation_energy_with_no_guest_eV": {"r²SCAN": 0.63, "PBEsol": 0.57, "RPBE": 0.49}, "log10_of_the_hop's_rate_per_s": {"100 °C": {"r²SCAN": 10.2, "PBEsol": 10.4, "RPBE": 10.3, "spread": 0.2}, "400 °C": {"r²SCAN": 11.7, "PBEsol": 11.7, "RPBE": 11.7, "spread": 0.0}}, "in_r²SCAN": {"with_no_vacancy": {"distance_from_the_site_Å": 0.1, "neighbours": {"Cu": {"count": 4, "shortest_Å": 2.41, "mean_Å": 2.57}, "Zr": {"count": 6, "shortest_Å": 2.81, "mean_Å": 2.87}}, "charge_e": 0.26, "volume_Å³": 14.1, "moment_μB": 0.0}, "at_the_start": {"neighbours": {"Cu": {"count": 5, "shortest_Å": 2.56, "mean_Å": 2.7}, "Zr": {"count": 6, "shortest_Å": 2.83, "mean_Å": 2.95}}, "charge_e": 0.05, "volume_Å³": 16.1, "moment_μB": 0.0, "atoms_near": "Cu -2.10 0.44 1.40; Cu -0.64 -1.96 -1.67; Cu -0.07 1.17 -2.41; Cu 2.19 0.57 1.62; Cu -1.17 2.55 -0.10; Zr 2.12 -1.88 0.07; Zr -2.43 0.60 -1.36; Zr 1.82 2.15 -0.69; Zr 0.15 -1.31 2.68; Zr -0.11 1.97 2.29; Zr -2.10 -2.18 0.64"}, "at_the_top": {"neighbours": {"Cu": {"count": 2, "shortest_Å": 2.55, "mean_Å": 2.55}, "Zr": {"count": 6, "shortest_Å": 2.77, "mean_Å": 2.99}}, "charge_e": -0.13, "volume_Å³": 18.7, "moment_μB": 0.0, "cell's_moment_μB": 0.5, "atoms_near": "Cu -1.01 -2.10 -1.04; Cu -0.15 1.62 -1.97; Zr 2.30 -1.26 0.90; Zr -2.33 1.64 -0.49; Zr -2.33 -1.22 1.30; Zr 1.48 2.60 0.04; Cu 1.33 -2.50 -1.30; Zr 2.26 0.27 -2.18; Zr 0.01 -0.48 3.19; Cu 0.09 -1.05 -3.10; Cu 2.20 1.24 2.35; Cu -3.26 -0.87 -1.13"}, "moving_most_across_the_top": "the guest", "at_the_end": {"neighbours": {"Cu": {"count": 5, "shortest_Å": 2.37, "mean_Å": 2.51}, "Zr": {"count": 5, "shortest_Å": 2.85, "mean_Å": 3.0}}, "charge_e": 0.55, "volume_Å³": 14.2, "moment_μB": 0.0}, "jump_Å": 1.9, "neighbours_left_behind": 5, "other_atoms_that_moved_over_1_Å": ["Cu 1.0"], "band": [[0.0, 0.0], [0.1, 0.04], [0.3, 0.13], [1.0, 0.29], [1.6, 0.26], [1.8, 0.23], [1.9, 0.17]], "moved_with_spin": false, "rise_in_the_cell's_pressure_from_start_to_top_GPa": 0.08, "estimated_change_at_a_relaxed_volume_eV": {"barrier": 0.0}}, "notes_on_the_results": {"doubts": ["The end lies under 0.05 eV below the top, on the band or in the single points, so the guest may fall straight back."]}}, {"hop": 2, "cell": 1, "between_sites_of": "Zr", "no_barrier": "Beside this guest, a host atom (Cu) moved into the vacancy, so the guest doesn't make this hop.", "no_binding": "The vacancy didn't stay open beside this guest.", "substitution_energy_eV": {"r²SCAN": -0.51, "PBEsol": -0.48, "RPBE": -0.42}, "barrier_of_the_host's_own_atom_eV": {"r²SCAN": 0.26, "PBEsol": 0.25, "RPBE": 0.29}, "vacancy's_formation_energy_with_no_guest_eV": {"r²SCAN": 2.32, "PBEsol": 2.31, "RPBE": 2.01}, "in_r²SCAN": {"with_no_vacancy": {"distance_from_the_site_Å": 0.1, "neighbours": {"Cu": {"count": 5, "shortest_Å": 2.62, "mean_Å": 2.68}, "Zr": {"count": 7, "shortest_Å": 3.02, "mean_Å": 3.17}}, "charge_e": 0.48, "volume_Å³": 14.7, "moment_μB": 0.0}, "at_the_start": {"neighbours": {"Cu": {"count": 5, "shortest_Å": 2.56, "mean_Å": 2.64}, "Zr": {"count": 6, "shortest_Å": 2.95, "mean_Å": 3.08}}, "charge_e": 0.33, "volume_Å³": 15.2, "moment_μB": 0.0, "cell's_moment_μB": 1.1, "atoms_near": "Cu -1.54 -2.03 0.27; Cu -1.39 0.15 -2.18; Cu 1.66 1.67 1.20; Cu -0.98 2.06 1.36; Cu 0.58 -2.22 1.45; Zr 2.63 -1.34 0.14; Zr -1.23 -0.50 2.77; Zr -3.01 0.37 0.48; Zr 0.17 -2.52 -1.82; Zr 1.63 0.11 -2.65; Zr 0.10 3.01 -0.81; Cu -2.40 2.31 -1.18"}}}, {"hop": 3, "cell": 2, "between_sites_of": "Cu", "no_barrier": "Beside this guest, a host atom (Zr) moved into the vacancy, so the guest doesn't make this hop.", "no_binding": "The vacancy didn't stay open beside this guest.", "substitution_energy_eV": {"r²SCAN": -0.65, "PBEsol": -0.54, "RPBE": -0.63}, "barrier_of_the_host's_own_atom_eV": {"PBEsol": 1.83}, "vacancy's_formation_energy_with_no_guest_eV": {"PBEsol": 1.41, "RPBE": 1.33}, "in_r²SCAN": {"with_no_vacancy": {"distance_from_the_site_Å": 0.0, "neighbours": {"Cu": {"count": 1, "shortest_Å": 2.6, "mean_Å": 2.6}, "Zr": {"count": 9, "shortest_Å": 2.81, "mean_Å": 2.92}}, "charge_e": -0.99, "volume_Å³": 20.8, "moment_μB": 0.0, "cell's_moment_μB": 2.0}, "at_the_start": {"neighbours": {"Cu": {"count": 2, "shortest_Å": 2.39, "mean_Å": 2.61}, "Zr": {"count": 9, "shortest_Å": 2.82, "mean_Å": 2.99}}, "charge_e": -0.73, "volume_Å³": 19.8, "moment_μB": 0.0}}}, {"hop": 4, "cell": 3, "between_sites_of": "Cu", "no_barrier": "From both sites the guest relaxed to within 1 Å of one place, so it makes no hop between them.", "no_binding": "The guest's places with and without the vacancy are 2.2 Å apart, so the difference between two sites would count as binding.", "doubts": ["At the start, the guest lies over 1 Å from its place in the hop of the host's own atom."], "substitution_energy_eV": {"r²SCAN": -0.42, "PBEsol": -0.29, "RPBE": -0.37}, "barrier_of_the_host's_own_atom_eV": {"r²SCAN": 0.12, "PBEsol": 0.07, "RPBE": 0.08}, "in_r²SCAN": {"with_no_vacancy": {"distance_from_the_site_Å": 0.1, "neighbours": {"Cu": {"count": 3, "shortest_Å": 2.41, "mean_Å": 2.5}, "Zr": {"count": 7, "shortest_Å": 2.72, "mean_Å": 2.89}}, "charge_e": -0.21, "volume_Å³": 15.9, "moment_μB": 0.0, "cell's_moment_μB": 1.7}, "at_the_start": {"neighbours": {"Cu": {"count": 4, "shortest_Å": 2.56, "mean_Å": 2.65}, "Zr": {"count": 7, "shortest_Å": 2.94, "mean_Å": 2.99}}, "charge_e": null, "moment_μB": 0.0, "cell's_moment_μB": 1.6, "atoms_near": "Cu 1.20 2.27 -0.07; Cu -0.63 -1.67 1.94; Cu -1.30 2.35 0.09; Cu 2.49 0.44 0.96; Zr 2.45 -0.23 -1.61; Zr -1.41 -2.51 -0.61; Zr -2.27 0.62 1.78; Zr 1.60 -2.46 0.53; Zr 0.64 1.07 2.74; Zr -2.72 0.23 -1.32; Zr -0.20 1.91 -2.39"}}}], "run_times": ["r²SCAN relaxations and elastic bands in our DFT code, for a hop into a vacancy, 2 runs (99 atoms): 26 to 31 s each on one H100.", "searches for lower electronic states, and single points in r²SCAN, PBEsol and RPBE, in our DFT code, 10 runs (99 to 100 atoms): 63 to 304 s each on one H200.", "a search for paths on the learned potential PET-MAD-S 1.6, 4 runs (99 atoms): 204 to 1,076 s each on 4 vCPUs (AMD EPYC).", "r²SCAN relaxations and elastic bands in our DFT code, for a hop into a vacancy, 4 runs (99 atoms): 504 to 1,196 s each on 16 vCPUs (AMD EPYC, Intel Xeon).", "r²SCAN relaxations in our DFT code, of a guest on the host's site, 4 runs (100 atoms): 142 to 256 s each on 8 vCPUs (AMD EPYC).", "searches for lower electronic states, and single points in r²SCAN, PBEsol and RPBE, in our DFT code, 4 runs (100 atoms): 1,677 to 4,665 s each on 16 vCPUs (AMD EPYC).", "r²SCAN relaxations and elastic bands in our DFT code, for a hop into a vacancy, 2 runs (99 atoms): 30 to 34 s each on one H200.", "r²SCAN relaxation of an element's crystal in our DFT code, 3 runs (1 to 2 atoms): 6 to 12 s each on 8 vCPUs (AMD EPYC).", "PBEsol relaxation of an element's crystal in our DFT code, 3 runs (1 to 2 atoms): 5 to 8 s each on 8 vCPUs (AMD EPYC).", "RPBE relaxation of an element's crystal in our DFT code, 3 runs (1 to 2 atoms): 6 to 9 s each on 8 vCPUs (AMD EPYC).", "searches for lower electronic states, and single points in r²SCAN, PBEsol and RPBE, in our DFT code (100 atoms): 48 s on one H100."]}